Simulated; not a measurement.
{"material": "amorphous Ta₇₇Si₂₃ oxide", "nominal_atomic_percent": {"O": 70.46, "Si": 6.79, "Ta": 22.75}, "how_its_cells_were_made": "The learned potential PET-MAD-S 1.6 cooled 6 melts of about 99 atoms (starting temperature 4200 to 4400 K) at 92 to 98 K/ps, with its pressure corrected to DFT's, to 45% of their starting temperature, and then to 300 K in a few ps. VASP, in r²SCAN+rVV10 without spin, then relaxed each glass's atoms and volume at 0 K. Springs kept the hot anions from pairing. So fast a quench leaves more disorder than a real glass has, and the composition may really crystallise or unmix.", "cell": "Number 5 of 6. One cell's values scatter about the glass's.", "atoms_in_the_cell": {"O": 69, "Si": 7, "Ta": 22}, "structure": {"method": "A learned potential's quench, last relaxed in r²SCAN+rVV10 by our DFT code.", "cubic_cell_side_angstrom": 11.051, "positions_angstrom": {"O": [[9.25, 5.11, 8.03], [0.97, 1.78, 0.68], [6.55, 9.96, 3.23], [8.14, 5.07, 5.14], [3.69, 5.61, 1.36], [5.05, 0.66, 4.48], [1.88, 1.83, 9.24], [6.12, 9.34, 6.77], [6.89, 6.12, 7.51], [3.6, 5.93, 3.95], [4.93, 7.64, 2.6], [10.77, 8.4, 0.97], [2.64, 8.8, 2.69], [9.93, 9.36, 3.86], [1.6, 2.48, 4.36], [4.85, 0.64, 7.79], [8.11, 7.65, 9.32], [7.55, 3.29, 8.52], [0.13, 5.35, 2.71], [9.94, 5.73, 10.24], [9.01, 2.94, 6.12], [3.4, 0.83, 0.2], [9.46, 0.35, 1.5], [4.36, 8.25, 5.27], [10.36, 2.8, 9.43], [4.57, 9.91, 1.34], [10.19, 3.75, 0.75], [5.92, 3.82, 6.54], [5.92, 1.16, 1.99], [1.93, 4.86, 8.98], [10.15, 3.02, 3.28], [9.29, 0.84, 7.72], [1.89, 9.44, 0.01], [3.05, 9.6, 7.62], [4.24, 6.17, 6.75], [4.57, 5.69, 9.83], [4.26, 3.23, 4.29], [7.02, 10.18, 0.59], [7.63, 1.1, 4.14], [5.26, 7.83, 8.41], [7.45, 7.71, 5.17], [2.9, 3.47, 0.0], [6.03, 5.3, 2.62], [0.77, 10.78, 7.39], [10.56, 0.33, 10.05], [0.66, 2.58, 7.08], [5.12, 10.12, 9.89], [10.31, 1.02, 5.15], [8.6, 10.08, 6.0], [0.06, 8.11, 9.45], [1.77, 6.81, 10.95], [5.9, 6.0, 4.95], [8.59, 4.99, 2.47], [6.9, 1.41, 6.8], [3.0, 0.72, 2.79], [9.67, 6.84, 4.21], [4.11, 3.09, 8.34], [1.22, 6.92, 4.58], [5.97, 1.64, 9.98], [8.37, 2.44, 10.95], [7.32, 5.17, 10.25], [6.09, 7.64, 0.11], [0.86, 10.56, 2.28], [2.77, 0.7, 6.01], [2.79, 4.1, 6.28], [7.7, 7.66, 2.45], [1.88, 9.37, 5.32], [9.88, 7.64, 6.94], [10.99, 4.74, 5.29]], "Si": [[6.29, 0.5, 3.45], [0.88, 8.17, 10.86], [2.3, 1.98, 10.83], [11.05, 5.95, 4.22], [10.03, 4.28, 2.27], [4.59, 6.05, 2.61], [2.09, 10.38, 6.56]], "Ta": [[2.98, 5.35, 10.68], [4.85, 9.85, 8.09], [7.53, 6.07, 3.6], [10.3, 9.83, 2.13], [6.3, 6.66, 9.62], [7.88, 4.39, 6.84], [9.16, 8.42, 5.4], [9.71, 6.97, 8.81], [10.95, 2.8, 5.02], [8.91, 4.08, 9.97], [3.35, 1.58, 4.39], [2.28, 3.41, 7.93], [2.78, 7.97, 4.34], [5.83, 2.25, 8.15], [10.08, 1.68, 0.26], [4.47, 4.76, 5.52], [8.48, 0.96, 5.85], [10.93, 1.14, 8.35], [6.3, 8.74, 1.77], [2.72, 10.36, 1.5], [5.61, 0.34, 0.26], [5.76, 7.43, 6.43]]}}, "density": {"method": "The volume that VASP's r²SCAN+rVV10 gave after the learned potential's quench.", "known_error": "It was 4% from the measured density (root mean square) in 45 oxide glasses and dense films.", "g_per_cm3": 6.5}, "thermal_conductivity": {"method": "Calculated by the harmonic theory of Allen and Feldman, in r²SCAN+rVV10 without spin, by our plane-wave PAW DFT code. That relaxed the cell's atoms again at its volume, to 0.003 eV/Å, and found its force constants by perturbation theory, at 500 eV and Γ. They were interpolated to 4×4×4 wavevectors, with the long-ranged forces of the Born charges. A mode's diffusivity sums its couplings to the others by the heat flux, and we gave that sum's delta function a Gaussian's standard deviation of 1.2 meV, which is four spacings of the lower half of the modes. The modes have Bose–Einstein statistics, and the structure is frozen at every temperature. Anharmonicity, the long free paths of sound waves, any electrons' heat and a film's interfaces are left out.", "known_error": "It usually reads low, and it failed its check on films. For about 55 bulk oxide glasses at room temperature, it gave a median 0.8 of the measured value, and 0.65 to 1.1 for eight in ten. About a quarter of those were measured as diffusivities, which we multiplied by our own heat capacities. For 19 oxide and nitride films the median was 0.8 too, but that range was 0.5 to 1.6, and it predicted the changes between one laboratory's films no better than assuming none. In–Zn and In–Ga–Zn oxides read 0.45 to 0.75, and no oxide of Hf or Zr could be checked. Other temperatures are nearly unchecked, and the cold values can be much lower still, as Si₃N₄'s was at 100 K.", "at_300_k_w_per_m_k": 0.653, "along_x_y_and_z_at_300_k_w_per_m_k": [0.601, 0.689, 0.668], "by_temperature_w_per_m_k": {"100 K": 0.339, "150 K": 0.454, "200 K": 0.538, "250 K": 0.603, "300 K": 0.653, "400 K": 0.722, "500 K": 0.765, "600 K": 0.793}}, "dielectric_response": {"method": "Perturbation theory in r²SCAN+rVV10 by our DFT code, on a shifted 2×2×2 mesh, with the ions' part from the harmonic modes at Γ. One soft mode can dominate that part in a cell.", "known_error": "These weren't themselves checked against measurements. In 356 oxide cells both constants were a median 2% above those of a method in VASP, whose static constant erred by about 25% against measured oxides. That one was 1.6 to 1.8 times too high for five of nine films with much La or Zr, and only 0.4 to 0.6 of the four highest measured constants, those of Nb₂O₅, SrTa₂O₆, LaLuO₃ and a bismuth borate.", "electronic_dielectric_constant": 3.85, "static_dielectric_constant": 15.9, "mean_born_charges_e": {"O": -2.34, "Si": 3.99, "Ta": 6.08}}, "run_times": ["r²SCAN+rVV10 relaxation, perturbation theory with a field and Allen–Feldman sums in our DFT code (98 atoms): 552 s on 16 vCPUs (AMD EPYC)."]}